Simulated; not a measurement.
{"guest": "Sn", "face": "tetragonal MoSi₂(112)", "about": "Sn in place of Mo, from the face inwards. That bears on whether it gathers at the face of a growing film of MoSi2, or is buried in it. The face was cut from the crystal with a = 3.22, c = 7.87 Å, with Si outermost. Its outer atoms shift off their symmetric places, in patterns that lie within 0.02 eV a cell of one another.", "method": "Plane-wave PAW DFT in VASP 6.6.1, with its usual datasets at 450 eV. rev-vdW-DF2 made the structures, from the proposals of the learned potential PET-MAD. RPBE, BEEF-vdW and r²SCAN+rVV10 are single points on those, with all lengths scaled to each one's own lattice. The face is an ideal one, in a small cell with no other defect, and energies are electronic unless they say otherwise. The slab is Mo20Si48, 10.3 Å thick with its lowest 20 atoms held, in a cell of 0.83 nm² by 24 Å. Its k-mesh is 3×2 shifted for structures and 4×4 shifted for energies, which are extrapolated from a Gaussian smearing of 0.2 eV, and have a dipole correction. The slab's runs have no spin, and each state was tested for a magnet from one start in rev-vdW-DF2. As the clean slab relaxed, an atom moved by 0.34 Å from the ideal cut. Against rev-vdW-DF2's, lengths are +0.5% in RPBE, +0.0% in BEEF-vdW, -0.5% in r²SCAN+rVV10. The guest is counted from solid α-Sn, and the atom that it replaces from solid Mo, which needn't be in equilibrium with this compound.", "search": "One Mo atom was replaced in each of 3 of its planes. At each site, PET-MAD relaxed 32 starts up to 1.5 Å off the site, and DFT the lowest one or two that stayed within 2.4 Å of it and left the other atoms on theirs. Any structure in which whole planes of the film had slid was set aside, even if lower, since these values are for the unfaulted film. The guest may be lower between the atoms, on top of the face, or where a neighbour has filled the site, none of which is sought here, and nor is any barrier.", "known_errors": ["Our check against measurements, mostly quoted ones, had only lone atoms in pure metals, with no halogen and only two on a lattice site. It added the interstitials' zero-point energies. For the deepest H's energy against the enthalpy of solution in the bulk, in 14 cases (H), rev-vdW-DF2 was off by a mean 0.11 eV (24% of their mean size), and by 21% in the changes between them, which met our mark. The first figure is 42% in RPBE, 52% in BEEF-vdW and 23% in r²SCAN+rVV10. For the face's state against the deepest, beside the enthalpy of segregation, in 15 cases (C, S, Si and H), rev-vdW-DF2 was off by a mean 0.29 eV (23% of their mean size), and by 56% in the changes between them, which missed our mark. The first figure is 25% in RPBE, 25% in BEEF-vdW and 30% in r²SCAN+rVV10. Those on a lattice site were off by 0.70 eV (50%) and 0.75 eV (79%), against measurements that we had marked beforehand as weak.", "In random samples, the differences between a case's states and tops moved by a mean 0.01 eV (1% of their mean size) and at most 0.10 eV, in 174 cases, with two more k-points each way in rev-vdW-DF2. Lone atoms' formation energies then moved by a mean 0.01 eV (1% of their mean size) and at most 0.14 eV, in 171 cases. The Bader charges' grid wasn't tested.", "Our DFT code, a second code with its own datasets, differed on the energies between states and tops by a mean 0.02 eV (1% of their mean size) and at most 0.14 eV, in 122 cases, and in r²SCAN+rVV10 by a mean 0.02 eV (1% of their mean size) and at most 0.15 eV, in 122 cases. It didn't repeat the formation energies.", "On lattice sites, a larger slab moved those differences in rev-vdW-DF2 by a mean 0.11 eV (13% of their mean size) and at most 0.53 eV, in 18 cases, and the formation energies by a mean 0.09 eV (5% of their mean size) and at most 0.59 eV, in 20 cases.", "Between the atoms, a larger slab moved those differences in rev-vdW-DF2 by a mean 0.08 eV (4% of their mean size) and at most 0.37 eV, in 9 cases, and the formation energies by a mean 0.05 eV (4% of their mean size) and at most 0.20 eV, in 9 cases.", "With three times the starts, on the same potential, 1 of 119 states and 1 of 15 tops were new or over 0.05 eV lower."], "sites": [{"site_under_the_outermost_atoms_Å": 1.1, "outcome": "No minimum was found with the guest on that site. DFT's starts ended 2 with one of the film's atoms moved by over 1.5 Å."}, {"site_under_the_outermost_atoms_Å": 3.1, "the_guest_lies": "in the site", "formation_energy_eV": {"rev-vdW-DF2": 4.09, "RPBE": 4.25, "BEEF-vdW": 4.35, "r²SCAN+rVV10": 4.7, "range": "0.61 eV, 14% of their mean size", "signs": "agree"}, "energy_over_that_at_5.0_Å_eV": {"rev-vdW-DF2": -0.75, "RPBE": -0.71, "BEEF-vdW": -0.73, "r²SCAN+rVV10": -0.73, "range": "0.04 eV, 5% of their mean size", "signs": "agree"}, "in_rev-vdW-DF2": {"move_off_the_site_Å": 0.39, "height_over_the_clean_face's_outermost_atoms_Å": -2.69, "nearest_neighbours_Å": {"Si": [2.76, 2.76, 2.79, 2.79, 2.84, 2.84, 2.85, 2.95, 3.03, 3.23], "Mo": [2.96, 2.96]}, "bader_charge_e": 0.33, "largest_move_of_a_film_atom_Å": 1.1, "it_and_its_neighbours_Å": "Sn 0.00 0.00 -2.69; Si 0.00 -2.51 -1.53; Si 0.00 2.34 -1.22; Si -2.36 1.06 -3.72; Si 2.36 1.07 -3.72; Si 0.00 2.28 -4.38; Si -2.52 -1.30 -2.43; Si 2.52 -1.30 -2.44; Si 0.00 -2.38 -4.44; Mo -2.29 1.04 -1.12; Mo 2.29 1.04 -1.13; Si 0.00 -0.12 -5.71; Si -0.01 0.39 0.53"}}, {"site_under_the_outermost_atoms_Å": 5.0, "the_guest_lies": "in the site", "formation_energy_eV": {"rev-vdW-DF2": 4.83, "RPBE": 4.97, "BEEF-vdW": 5.08, "r²SCAN+rVV10": 5.43, "range": "0.60 eV, 12% of their mean size", "signs": "agree"}, "in_rev-vdW-DF2": {"move_off_the_site_Å": 0.18, "height_over_the_clean_face's_outermost_atoms_Å": -4.86, "nearest_neighbours_Å": {"Si": [2.73, 2.75, 2.76, 2.76, 2.78, 2.78, 2.79, 2.79, 2.82, 2.87], "Mo": [3.09, 3.09, 3.3, 3.3]}, "bader_charge_e": 0.29, "largest_move_of_a_film_atom_Å": 0.46, "it_and_its_neighbours_Å": "Sn 0.00 0.00 -4.86; Si 0.00 2.37 -3.50; Si 0.00 -2.42 -3.56; Si 2.41 -1.20 -4.27; Si -2.42 -1.19 -4.27; Si -0.01 -0.03 -2.08; Si 0.00 -0.03 -7.64; Si 2.42 1.12 -5.68; Si -2.42 1.12 -5.68; Si 0.00 2.34 -6.42; Si 0.00 -2.38 -6.46; Mo 2.25 1.08 -3.04; Mo -2.26 1.08 -3.04; Mo 2.28 -1.16 -6.95; Mo -2.28 -1.16 -6.95"}}], "doubts": ["Some of these results are doubtful; see the notes after them."], "notes_on_the_results": {"doubts": ["The state at 3.1 Å isn't the lowest that was found. A structure with one of the film's atoms moved by over 1.5 Å lies 0.05 eV lower, in rev-vdW-DF2 on the structures' mesh, and such structures weren't sought for themselves."]}, "run_times": ["rev-vdW-DF2 single points on a crystal at several volumes in VASP, 3 runs (1 to 3 atoms): 353 to 444 s each on 16 vCPUs (AMD EPYC).", "RPBE single points on a crystal at several volumes in VASP, 3 runs (1 to 3 atoms): 25 to 72 s each on 16 vCPUs (AMD EPYC, Intel Xeon).", "BEEF-vdW single points on a crystal at several volumes in VASP, 3 runs (1 to 3 atoms): 406 to 454 s each on 16 vCPUs (AMD EPYC, Intel Xeon).", "r²SCAN+rVV10 single points on a crystal at several volumes in VASP, 3 runs (1 to 3 atoms): 94 to 568 s each on 16 vCPUs (AMD EPYC).", "a search with the learned potential PET-MAD, 4 runs (68 atoms): 81 to 110 s each on 16 vCPUs (AMD EPYC).", "rev-vdW-DF2 relaxation of a slab in VASP, with the learned potential PET-MAD choosing the steps, 8 runs (68 atoms): 459 to 2,230 s each on 16 vCPUs (AMD EPYC, Intel Xeon).", "rev-vdW-DF2 single point on a slab in VASP, with Bader's charges by critic2, 3 runs (68 atoms): 558 to 613 s each on 16 vCPUs (AMD EPYC, Intel Xeon).", "RPBE, BEEF-vdW and r²SCAN+rVV10 single points on a slab in VASP, 3 runs (68 atoms): 2,379 to 3,635 s each on 16 vCPUs (AMD EPYC, Intel Xeon).", "rev-vdW-DF2 test for spin in VASP, 3 runs (68 atoms): 991 to 1,096 s each on 16 vCPUs (AMD EPYC, Intel Xeon)."]}